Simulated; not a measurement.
{"formula": "KHgAs", "space_group": "P6_3/mmc", "property": "plasma frequency and Fermi velocity", "method": {"name": "r²SCAN+rVV10", "program": "The DFT code and BoltzTraP2 26.3.1", "known_error": "In our tests on 28 metals, its plasma frequencies missed the measured ones by 13% in the median and were mostly too high, most of all in the magnets Fe and FeSn, at 1.7 and 2.6 times the measured."}, "notes": ["The sums over the Fermi surface are at 300 K, without spin–orbit coupling. The plasma frequency is Drude's, unscreened. All electrons are taken to have one mean free path λ, which isn't calculated. Correlations that make electrons heavier are left out."], "caution": "Some of these results are doubtful; see the notes after them.", "structure": {"cell": {"a": 4.54, "c": 9.733}, "sites": [["K", "2a", 0, 0, 0], ["Hg", "2c", "1/3", "2/3", 0.25], ["As", "2d", "1/3", "2/3", 0.75]], "relaxed_in": "r²SCAN+rVV10", "starting_structure": "a measured one from the Crystallography Open Database"}, "values": {"plasma_frequency_eV": 0.72, "rms_fermi_velocity_1e5_m_per_s": 3.99, "resistivity_times_mean_free_path_1e-16_ohm_m2": 445, "lowest_plasma_frequency_eV": 0.14, "highest_plasma_frequency_eV": 0.88, "resistivity_times_mean_free_path_along_best_axis_1e-16_ohm_m2": 306, "resistivity_times_mean_free_path_along_worst_axis_1e-16_ohm_m2": null}, "ground_state": {"method": "r²SCAN+rVV10", "program": "dft", "energy_above_hull_meV_per_atom": 0, "magnetic_order": "none"}, "notes_on_the_results": {"notes": ["The plasma frequency is 0.88 eV in the ab plane and 0.14 along c, with a root mean square of 0.72. On their own k-mesh, these sums have 0.037 states per eV and atom at the Fermi level.", "The resistivity times λ is 306 × 10⁻¹⁶ Ω m² in the ab plane and 5100 along c, with a harmonic mean of 445. A product of over 999 isn't given as a value, since it is only rough, and the k-mesh's noise can make it far too low.", "A plasma frequency under 0.2 eV may be mostly the k-mesh's noise.", "A check of the slopes at some points suggests that the interpolation makes the plasma frequency about 3% too low.", "In this method it has few carriers, whose number rests on a slight overlap of the bands, so these figures are only rough.", "The remaining notes are on the crystal's structure and ground state.", "Learned potentials relaxed some other structures of this formula and put them higher, and DFT didn't calculate them, so one may still be lower.", "The ground state's bands, in r²SCAN+rVV10, touch or overlap only slightly, and that functional can close a real gap.", "Spin–orbit coupling takes the ground state's density of states at the Fermi level from 0.03 to 0.01 per eV per atom."]}, "run_times": {"this_property": ["r²SCAN+rVV10 single point with band energies, 2 runs (6 atoms, 324 k-points): 12 s (bands at 42 k-points) and 15 s (bands at 108 k-points) on 4 vCPUs (AMD EPYC).", "r²SCAN+rVV10 single point with band energies, 15 runs (6 atoms, 324 k-points): from 6 s (bands at 320 k-points) to 2.0 min (bands at 2,940 k-points) on 16 vCPUs (AMD EPYC), summing to 6.5 min.", "BoltzTraP2, band interpolation and Boltzmann transport, 5 runs (6 atoms, 4 bands): from 3 s (108 irreducible k-points) to 20 s (1,540 irreducible k-points) on 4 vCPUs (AMD EPYC), summing to 36 s.", "BoltzTraP2, band interpolation and Boltzmann transport, 2 runs (6 atoms, 4 bands): 1.9 min (4,200 irreducible k-points) and 16 min (11,760 irreducible k-points) on 32 vCPUs (AMD EPYC).", "Together these used 11 vCPU-hours."]}}